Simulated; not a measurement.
{"formula": "PbCu2(TeO3)2Cl2", "space_group": "P2_1", "property": "band gap", "method": {"name": "HSE06, without phonons or spin–orbit coupling, but for the values that name the coupling", "program": "dft", "known_error": "In our tests on nine magnetic oxides of copper, HSE06's gap was always wider than the measured one, by 1.4 eV on average."}, "notes": ["Whether the gap is direct is judged in the zone of the magnetic cell, which is twice as large as the crystal's primitive cell and folds its bands.", "Excitations within a partly filled d shell can absorb light far below this gap.", "That is with the moments along c, and is only an estimate, since a magnet's band edges may be other states in the two methods.", "The remaining notes are on the crystal's structure and ground state.", "r²SCAN can choose the wrong magnetic order, or give one to a crystal that really has none."], "values": {"band_gap_eV": 3.33, "gap_type": "indirect", "least_direct_gap_eV": 3.41, "band_gap_with_spin_orbit_eV": 3.32, "sizes_of_the_largest_moments_within_atomic_spheres_μB": {"Cu": 0.73}}, "structure": {"cell": {"a": 7.265, "b": 7.304, "c": 8.318, "beta": 96.57}, "sites": [["Pb", "2a", 0.1268, 0, 0.059], ["Cu", "2a", 0.3182, 0.0065, 0.5882], ["Cu", "2a", 0.3606, 0.4879, 0.0876], ["Te", "2a", 0.1278, 0.3555, 0.3868], ["Te", "2a", 0.3536, 0.6295, 0.7682], ["Cl", "2a", 0.1007, 0.2379, 0.7712], ["Cl", "2a", 0.4514, 0.7234, 0.3803], ["O", "2a", 0.1308, 0.819, 0.6262], ["O", "2a", 0.1461, 0.3694, 0.1619], ["O", "2a", 0.1884, 0.1059, 0.3935], ["O", "2a", 0.2027, 0.652, 0.9414], ["O", "2a", 0.4593, 0.8688, 0.7593], ["O", "2a", 0.4629, 0.0536, 0.0609]], "relaxed_in": "r²SCAN", "starting_structure": "a calculated one from the Materials Project"}, "ground_state": {"method": "r²SCAN", "program": "dft", "energy_above_hull_meV_per_atom": 0, "band_gap_eV": 1.4, "band_gap_with_spin_orbit_eV": 1.38, "magnetic_order": "antiferromagnetic"}, "notes_on_the_results": {"notes": ["The gap with spin–orbit coupling is HSE06's, less the 0.01 eV that the coupling takes from the gap in r²SCAN on this structure."]}, "run_times": {"this_property": ["HSE06 single point with band energies (52 atoms, 9 k-points, bands at 3 k-points, spin-polarised): 3.4 min on 32 vCPUs (AMD EPYC)."]}}